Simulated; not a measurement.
{"formula": "Al4Sb3As", "space_group": "P-43m", "property": "a dopant's or impurity's charge states, levels and formation energy", "of": {"defect": "interstitial N"}, "series": ["Guests between the atoms in Al4Sb3As (P-43m)", "N between the atoms in different crystals"], "results": {"r²SCAN+rVV10": {"method": {"name": "r²SCAN+rVV10 supercell at one k-point, searched from several starting structures in PBEsol, corrected for its size, and set against HSE06's band edges, with the energies of the states that are stable or nearly so from a larger supercell of 96 atoms at four k-points", "program": "VASP 6.6.1 for the supercells and the alignment of the band edges, and our DFT code for the host's permittivities, gap in HSE06 and competing phases, with our own scripts for the search, the relaxations and the size correction", "known_error": "As it's run here, against 10 measured levels of interstitials (all in Si or Ge), this method was 0.08 eV off on average, or 7% of the gap (18% at worst), where guessing mid-gap is 27% off. Any that it didn't find in the gap (2) count as at its edge. That passed our mark. The tests of the method as it's run here weren't blind: the calculation, and our rules for which values count, were refined after results on those cases had been seen, though nothing was fitted to them. Formation energies were checked only for 8 interstitial 3d metals in Si, and were 0.43 eV (16%) from measured ones on average, and mostly too low.", "formation_energies": "They are VASP's, all raised by 0.15 eV, which is our DFT code's difference from it on single points at a charge of 0, each with its own elements. That is because VASP's PAW files here are lighter."}, "values": {"host_band_gap_in_HSE06_eV": 1.42, "stable_charges": [1, 0, -1, -3], "transition_levels": [{"charges": "+1/0", "above_valence_band_eV": 0.29, "below_conduction_band_eV": 1.13}, {"charges": "0/-1", "above_valence_band_eV": 0.98, "below_conduction_band_eV": 0.45}, {"charges": "-1/-3", "above_valence_band_eV": 1.06, "below_conduction_band_eV": 0.36}], "formation_energy_with_fermi_level_at_valence_band_top_eV": {"+2": 4.48, "+1": 3.73, "0": 4.02, "-1": 5.0, "-2": 6.33, "-3": 7.12}, "formation_energy_with_fermi_level_in_mid_gap_eV": 4.02, "growth_for_these_energies": {"favours_the_defect": "most", "chemical_potentials_from_elements_at_0_K_eV": {"N": -2.87}, "in_equilibrium_with": ["the phases into which the crystal would decompose, in its place", "elemental Sb", "solid AlSb from the Materials Project", "solid AlN from the Materials Project"]}, "unpaired_electrons": {"+1": 0, "0": 1, "-1": 0, "-3": 0}}, "bader_charges": {"method": "Bader's partition of r²SCAN+rVV10's density in our DFT code, on VASP's structures and spins, in units of e. They are usually much smaller than formal charges.", "by_the_cell's_charge": {"+1": {"guest": -2.03, "nearest_neighbours": [{"element": "Al", "count": 2, "mean_charge": 2.12, "in_the_perfect_crystal": 1.91}, {"element": "Sb", "count": 1, "mean_charge": -0.06, "in_the_perfect_crystal": -1.87}]}, "0": {"guest": -2.06, "nearest_neighbours": [{"element": "Al", "count": 2, "mean_charge": 2.13, "in_the_perfect_crystal": 1.91}, {"element": "Sb", "count": 1, "mean_charge": -0.34, "in_the_perfect_crystal": -1.87}]}, "−1": {"guest": -2.09, "nearest_neighbours": [{"element": "Al", "count": 2, "mean_charge": 2.14, "in_the_perfect_crystal": 1.91}, {"element": "Sb", "count": 1, "mean_charge": -0.74, "in_the_perfect_crystal": -1.87}]}, "−3": {"guest": -2.5, "nearest_neighbours": [{"element": "Al", "count": 4, "mean_charge": 2.05, "in_the_perfect_crystal": 1.91}]}}}, "second_code": {"method": "Our DFT code repeated the stable states in r²SCAN+rVV10 as single points on VASP's structures and spins, with its own PAW files and its own energies of the elements. It then searched each for a lower electronic state, with the spin free and the atoms held. The structures, the band edges, any change in a larger supercell and any hydrogen-like estimate are taken from the first calculation, so those aren't checked.", "levels_above_valence_band": {"(+1/0)": {"VASP_eV": 0.29, "dft_eV": 0.29, "difference_as_percent_of_the_gap": 0.0}, "(0/−1)": {"VASP_eV": 0.98, "dft_eV": 0.98, "difference_as_percent_of_the_gap": 0.3}, "(−1/−3)": {"VASP_eV": 1.06, "dft_eV": 1.07, "difference_as_percent_of_the_gap": 0.7}}, "formation_energy_from_the_elements_in_mid_gap": {"dft_eV": 1.15, "difference_as_percent": 14.9}, "search_by_charge": {"+1": "It found no state more than 0.05 eV lower.", "0": "It found no state more than 0.05 eV lower.", "−1": "It found no state more than 0.05 eV lower.", "−3": "It found no state more than 0.05 eV lower."}}, "g0w0": {"method": "Our DFT code ran G₀W₀ from r²SCAN, without spin–orbit coupling, on the host's own cell, with a k-mesh of 4×4×4, and on the defect's closed shells, with the supercell's 48 sites and one k-point. A closed shell's quasiparticle gives the level with the atoms held, and our own code corrects that for the cell's size, taking its charge as a point. VASP's energy of the relaxation that follows is added where an electron leaves, and subtracted where one arrives. A level that takes several electrons at once is the mean of its steps. These levels weren't converged in the cell's size or checked against measurements, and a d or f level can depend strongly on the functional from which G₀W₀ starts.", "host's_gap_eV": 1.66, "levels": {"(+1/0)": {"r²SCAN+rVV10's_level_as_percent_of_HSE06's_gap": 20, "G₀W₀'s_level_above_its_valence_band_eV": 0.38, "as_percent_of_its_gap": 23, "steps": [{"from_charge": 1, "to_charge": 0, "G₀W₀'s_level_with_the_atoms_held_eV": 0.53, "r²SCAN+rVV10's_relaxation_energy_eV": 0.21, "change_in_a_larger_supercell_eV": 0.06}]}, "(0/−1)": {"r²SCAN+rVV10's_level_as_percent_of_HSE06's_gap": 69, "G₀W₀'s_level_above_its_valence_band_eV": 1.01, "as_percent_of_its_gap": 61, "steps": [{"from_charge": -1, "to_charge": 0, "G₀W₀'s_level_with_the_atoms_held_eV": 0.73, "r²SCAN+rVV10's_relaxation_energy_eV": 0.22, "further_fall_to_the_orientation_as_found_eV": 0.08, "note": "That relaxation is to the final state as relaxed again from its copy nearest the initial structure. The further fall is probably an artefact of this supercell and its k-point. It enters the level as a relaxation does, since the larger supercell's change counts from the orientation as found.", "change_in_a_larger_supercell_eV": -0.02}]}}}}, "HSE06": {"method": {"name": "HSE06 supercell at one k-point, with the atoms relaxed from where r²SCAN+rVV10 left them after a search in PBEsol, and corrected for its size, with r²SCAN+rVV10's changes of energy in a larger supercell of 96 atoms at four k-points", "program": "Our DFT code, after the semilocal runs in VASP 6.6.1, with our own scripts for the search, the relaxations and the size correction", "known_error": "As it's run here, against 9 measured levels of interstitials (all in Si or Ge), this method was 0.13 eV off on average, or 12% of the gap (28% at worst), where guessing mid-gap is 26% off. Any that it didn't find in the gap (2) count as at its edge. That missed our pass mark, since it lacked over a fifth of the levels. It gave no value for 1 more. The tests of the method as it's run here weren't blind: the calculation, and our rules for which values count, were refined after results on those cases had been seen, though nothing was fitted to them."}, "values": {"host_band_gap_eV": 1.42, "stable_charges": [1, 0, -1, -3], "transition_levels": [{"charges": "+1/0", "above_valence_band_eV": 0.21, "below_conduction_band_eV": 1.22}, {"charges": "0/-1", "above_valence_band_eV": 0.9, "below_conduction_band_eV": 0.53}, {"charges": "-1/-3", "above_valence_band_eV": 1.04, "below_conduction_band_eV": 0.39}], "capture_of_a_carrier": {"check_of_the_relaxation_energy": {"method": "r²SCAN+rVV10 in VASP, on its own structures, corrected for each cell's size", "in_the_first_supercell_at_one_k_point_eV": 0.22, "in_96_atoms_with_four_k_points_eV": 0.23}, "charge_before": -1, "captures": "hole", "zero_phonon_line_eV": 0.9, "relaxation_energy_eV": 0.26, "mean_phonon_energy_meV": 38, "huang_rhys_factor": null, "classical_barrier_to_nonradiative_capture_eV": 0.4, "emission_peak_if_radiative_eV": 0.64, "emission_width_at_300_K_eV": 0.29}}}, "DD-RSH-CAM": {"method": {"name": "DD-RSH-CAM supercell at one k-point, with the atoms relaxed from where r²SCAN+rVV10 left them after a search in PBEsol, and corrected for its size, with r²SCAN+rVV10's changes of energy in a larger supercell of 96 atoms at four k-points", "program": "Our DFT code, after the semilocal runs in VASP 6.6.1, with our own scripts for the search, the relaxations and the size correction", "known_error": "As it's run here, against 9 measured levels of interstitials (all in Si or Ge), this method was 0.23 eV off on average, or 20% of the gap (54% at worst), and mostly too high, where guessing mid-gap is 26% off. Any that it didn't find in the gap (2) count as at its edge. That missed our pass mark, since it lacked over a fifth of the levels. It gave no value for 1 more. The tests of the method as it's run here weren't blind: the calculation, and our rules for which values count, were refined after results on those cases had been seen, though nothing was fitted to them."}, "values": {"host_band_gap_eV": 1.47, "stable_charges": [1, 0, -1, -3], "further_charges_may_be_stable": true, "transition_levels": [{"charges": "+1/0", "above_valence_band_eV": 0.26, "below_conduction_band_eV": 1.21}, {"charges": "0/-1", "above_valence_band_eV": 0.93, "below_conduction_band_eV": 0.54}, {"charges": "-1/-3", "above_valence_band_eV": 1.05, "below_conduction_band_eV": 0.42}]}}}, "formation_energy_from_the_elements_in_mid_gap": {"about": "The guest comes from its element at 0 K, and any atom that it replaces returns to its own, so no compound limits their chemical potentials. The Fermi level is in the middle of HSE06's gap, and each method has its own lowest charge there. The elements have r²SCAN's structures and magnetic orders in each method, but for weak moments and moves worth under 0.05 eV, and any change that r²SCAN found in a larger supercell is added in each. Unless it's noted otherwise, the r²SCAN and rev-vdW-DF2 values are VASP's, shifted by our DFT code's difference from it on single points in r²SCAN. The HSE06 value comes from the same code and supercells as its levels, with no dispersion forces. The rev-vdW-DF2 value comes from single points in VASP on r²SCAN's structures and spins, at each charge within 0.5 eV of the lowest in r²SCAN. HSE06's and rev-vdW-DF2's formation energies haven't been checked against measurements.", "r²SCAN+rVV10": {"program": "VASP, shifted towards our DFT code", "charge": 0, "energy_eV": 1.15}, "HSE06": {"program": "our DFT code", "charge": 0, "energy_eV": 1.56, "by_charge_with_fermi_level_at_valence_band_top_eV": {"+1": 1.35, "0": 1.56, "−1": 2.45, "−3": 4.53}}, "rev-vdW-DF2": {"program": "VASP, shifted towards our DFT code", "charge": 0, "energy_eV": 1.18}, "agreement": {"on_the_sign": "they agree", "spread_eV": 0.41, "spread_as_percent_of_the_mean_size": 32}}, "explaining_quantities": {"about": "These are for the first supercell, and the charges that came out stable, except those whose energy is only an estimate. Each functional relaxes from the last one's structure, and stops once it's predicted to gain under 8 meV more (16 in r²SCAN, after its first step), so distances may be a few hundredths of an Å off its own minimum, or still the last one's. One k-point can split bonds that should be equal, by as much as 6% for a soft centre in a narrow gap, and so a splitting of that size doesn't show a real distortion. A guest's move off its site may be false too. Orbitals are Kohn–Sham ones at the supercell's one k-point, which misses the band edges, and count from that functional's own valence-band top with no correction for the cell's charge, so they aren't transition levels. The nearest atoms needn't all be bonded.", "host_band_edges_on_r²SCAN+rVV10's_structure_with_the_mean_potentials_aligned": {"r²SCAN+rVV10": {"valence_band_top_eV": 0.0, "conduction_band_bottom_eV": 1.13}, "HSE06": {"valence_band_top_eV": -0.26, "conduction_band_bottom_eV": 1.17}}, "host_static_permittivity_in_r²SCAN_principal_values": [11.3, 11.3, 11.3], "r²SCAN+rVV10": {"moments_and_shares": "within VASP's atomic spheres", "by_charge": {"+1": {"nearest_atoms_Å": {"Al": [1.84, 1.84], "Sb": [2.01, 3.57]}, "largest_move_of_a_host_atom_Å": 0.91, "the_cell's_moment_μB": 0, "highest_filled_orbital": {"eV": -0.54, "percent_on_the_guest": 0}, "lowest_empty_orbital": {"eV": 0.3, "percent_on_the_guest": 10}}, "0": {"nearest_atoms_Å": {"Al": [1.82, 1.82], "Sb": [2.04, 3.53]}, "largest_move_of_a_host_atom_Å": 0.78, "the_cell's_moment_μB": 1, "moment_on_the_guest_μB": 0.04, "highest_filled_orbital": {"eV": 0.02, "percent_on_the_guest": 9}, "lowest_empty_orbital": {"eV": 0.83, "percent_on_the_guest": 8}}, "-1": {"nearest_atoms_Å": {"Al": [1.8, 1.82], "Sb": [2.08], "As": [3.5]}, "largest_move_of_a_host_atom_Å": 0.83, "the_cell's_moment_μB": 0, "highest_filled_orbital": {"eV": 0.38, "percent_on_the_guest": 11}, "lowest_empty_orbital": {"eV": 1.7, "percent_on_the_guest": 1}}, "-3": {"nearest_atoms_Å": {"Al": [1.91, 1.91, 1.92, 1.92]}, "largest_move_of_a_host_atom_Å": 0.68, "the_cell's_moment_μB": 0, "highest_filled_orbital": {"eV": 0.04, "percent_on_the_guest": 6}, "lowest_empty_orbital": {"eV": 1.71, "percent_on_the_guest": 0}}}}, "HSE06": {"moments_and_shares": "Hirshfeld's and Voronoi's, in our DFT code", "by_charge": {"+1": {"nearest_atoms_Å": {"Al": [1.84, 1.85], "Sb": [2.0, 3.58]}, "largest_move_of_a_host_atom_Å": 0.9, "the_cell's_moment_μB": 0, "highest_filled_orbital": {"eV": -0.57, "percent_on_the_guest": 0}, "lowest_empty_orbital": {"eV": 0.62, "percent_on_the_guest": 6}}, "0": {"nearest_atoms_Å": {"Al": [1.82, 1.82], "Sb": [2.03, 3.54]}, "largest_move_of_a_host_atom_Å": 0.78, "the_cell's_moment_μB": 1, "moment_on_the_guest_μB": 0.05, "highest_filled_orbital": {"eV": 0.03, "percent_on_the_guest": 5}, "lowest_empty_orbital": {"eV": 1.18, "percent_on_the_guest": 5}}, "-1": {"nearest_atoms_Å": {"Al": [1.79, 1.82], "Sb": [2.08], "As": [3.5]}, "largest_move_of_a_host_atom_Å": 0.83, "the_cell's_moment_μB": 0, "highest_filled_orbital": {"eV": 0.37, "percent_on_the_guest": 6}, "lowest_empty_orbital": {"eV": 2.04, "percent_on_the_guest": 0}}, "-3": {"nearest_atoms_Å": {"Al": [1.91, 1.91, 1.91, 1.91]}, "largest_move_of_a_host_atom_Å": 0.68, "the_cell's_moment_μB": 0, "highest_filled_orbital": {"eV": 0.0, "percent_on_the_guest": 3}, "lowest_empty_orbital": {"eV": 2.03, "percent_on_the_guest": 1}}}}, "DD-RSH-CAM": {"moments_and_shares": "Hirshfeld's and Voronoi's, in our DFT code", "by_charge": {"+1": {"nearest_atoms_Å": {"Al": [1.84, 1.84], "Sb": [2.0, 3.58]}, "largest_move_of_a_host_atom_Å": 0.9, "the_cell's_moment_μB": 0, "highest_filled_orbital": {"eV": -0.57, "percent_on_the_guest": 0}, "lowest_empty_orbital": {"eV": 0.72, "percent_on_the_guest": 6}}, "0": {"nearest_atoms_Å": {"Al": [1.82, 1.82], "Sb": [2.02, 3.54]}, "largest_move_of_a_host_atom_Å": 0.77, "the_cell's_moment_μB": 1, "moment_on_the_guest_μB": 0.05, "highest_filled_orbital": {"eV": 0.03, "percent_on_the_guest": 5}, "lowest_empty_orbital": {"eV": 1.24, "percent_on_the_guest": 5}}, "-1": {"nearest_atoms_Å": {"Al": [1.79, 1.81], "Sb": [2.07], "As": [3.5]}, "largest_move_of_a_host_atom_Å": 0.83, "the_cell's_moment_μB": 0, "highest_filled_orbital": {"eV": 0.36, "percent_on_the_guest": 6}, "lowest_empty_orbital": {"eV": 2.08, "percent_on_the_guest": 0}}, "-3": {"nearest_atoms_Å": {"Al": [1.9, 1.91, 1.91, 1.91]}, "largest_move_of_a_host_atom_Å": 0.68, "the_cell's_moment_μB": 0, "highest_filled_orbital": {"eV": 0.0, "percent_on_the_guest": 2}, "lowest_empty_orbital": {"eV": 2.07, "percent_on_the_guest": 1}}}}}, "structure": {"host": {"relaxed_in": "r²SCAN+rVV10", "relaxed_by": "our DFT code", "cell": {"a": 6.035}, "sites": [["Al", "4e", 0.2401, 0.2401, 0.2401], ["Sb", "3c", 0, 0.5, 0.5], ["As", "1a", 0, 0, 0]], "starting_structure": "an ordered model of a disordered alloy, made by putting other elements into a structure from the Materials Project or the Crystallography Open Database and relaxing it with the learned potential PET-OMat"}, "defect_in_r²SCAN+rVV10": {"supercell_vectors_Å": [[-6.035, -6.035, 6.035], [-6.035, 6.035, 6.035], [-6.035, 0.0, -12.07]], "the_16_nearest_atoms_from_the_guest_by_charge_Å": {"+1": [["Al", -1.35, 0.63, -1.09], ["Al", 1.33, 0.63, 1.11], ["Sb", -0.02, -2.01, 0.0], ["Sb", -0.05, 1.94, -3.0], ["Sb", 0.03, 1.94, 3.01], ["As", 3.04, 2.01, -0.06], ["As", -3.06, 2.0, 0.07], ["Al", 1.92, -2.96, -1.51], ["Al", -1.96, -2.96, 1.52], ["Al", 1.58, 3.41, -1.51], ["Al", -1.61, 3.41, 1.53], ["Sb", -2.85, -1.06, -2.76], ["Sb", 2.84, -1.06, 2.77], ["Sb", 2.94, -1.05, -2.99], ["Sb", -2.97, -1.05, 3.0], ["Al", 4.44, 0.51, -1.46]], "0": [["Al", -1.33, 0.54, -1.12], ["Al", 1.29, 0.51, 1.19], ["Sb", -0.08, -2.04, -0.03], ["Sb", -0.04, 1.83, -3.02], ["As", 3.02, 1.85, 0.0], ["Sb", -0.03, 1.82, 3.08], ["As", -3.08, 1.85, 0.07], ["Al", 1.77, -3.1, -1.53], ["Al", 1.58, 3.26, -1.48], ["Al", -1.83, -3.09, 1.6], ["Al", -1.64, 3.26, 1.55], ["Sb", -2.84, -1.19, -2.75], ["Sb", 2.79, -1.2, 2.82], ["Sb", 2.91, -1.21, -2.95], ["Sb", -2.97, -1.21, 3.03], ["Al", 4.41, 0.3, -1.36]], "-1": [["Al", 1.15, -0.41, -1.32], ["Al", -1.22, -0.47, 1.27], ["Sb", -0.4, 2.03, 0.25], ["As", -0.03, -1.79, 3.01], ["Sb", 3.03, -1.8, -0.08], ["As", -0.03, -1.77, -3.08], ["Sb", -3.1, -1.78, -0.04], ["Al", 1.45, -3.17, 1.55], ["Al", 1.5, 3.14, 1.59], ["Al", -1.51, -3.17, -1.64], ["Al", -1.53, 3.14, -1.76], ["Sb", 2.73, 1.29, -2.83], ["Sb", -2.9, 1.19, 2.83], ["Sb", 2.92, 1.31, 2.9], ["Sb", -3.01, 1.32, -3.03], ["Al", 1.39, -0.27, 4.4]], "-3": [["Al", -1.13, -1.1, -1.07], ["Al", 1.13, -1.1, 1.08], ["Al", -1.16, 1.07, 1.09], ["Al", 1.15, 1.08, -1.09], ["As", 3.14, -0.03, 0.01], ["As", -3.15, -0.04, 0.01], ["Sb", -0.01, 3.22, 0.01], ["Sb", 0.03, -0.05, -3.23], ["Sb", -0.03, -0.05, 3.23], ["Sb", -0.01, -3.25, 0.01], ["Al", 4.44, -1.53, -1.48], ["Al", 4.5, 1.41, 1.47], ["Al", -4.5, 1.4, -1.45], ["Al", -4.45, -1.53, 1.5], ["Sb", 2.85, 2.87, -2.87], ["Sb", -2.86, 2.87, 2.88]]}}}, "notes": {"on all the methods": ["Charges from +3 to −3 were calculated, in a supercell of 48 atoms whose images lie 10.5 Å apart. There, at one mean-value k-point, away from Γ, VASP relaxed 194 defect structures with PBEsol, and then, with r²SCAN+rVV10, the best at each charge that the defect held. A relaxation stops, often at its first step in the second functional, once it is predicted to gain under 4 meV more in the first or 8 meV in the second (16 after its first step), and that gain is counted. One that runs out of steps may have up to 50 meV left. The size correction (after Kumagai and Oba) uses a static permittivity of 11.3. Of the structures in PBEsol, 120 began from random places, at charges of +2, +1, 0, −1, −2 and −3, and 28 of these came to no usable end. An earlier best structure at each such charge was also relaxed further in PBEsol, towards a tolerance of 0.2 meV. Where PBEsol left other forms near the best there, the lowest few were relaxed in r²SCAN+rVV10 too. Last, eight in PBEsol began from the best structure of a nearby charge. That stage, with its finds carried to nearby charges, lowered the first supercell's own state by 0.09 eV at +1 and 0.08 eV at 0. Since the first supercell's size can decide between close structures, three more of them, at charges of +1 and −1, were relaxed in r²SCAN+rVV10 in a larger one too. No clearly lower state came of that.", "Only its likeliest places and some random ones were calculated, so a lower one may have been missed.", "A guest that takes a host atom's site, and leaves that atom between the others, can count as this defect too, but the search often misses such forms. The values aren't compared with those of the two as separate defects, which may cost less.", "Only the nearest neighbours are listed, so longer bonds may be left out.", "Every value leaves out spin–orbit coupling, which in r²SCAN+rVV10 narrows the host's gap by 0.18 eV (16%).", "The host was relaxed with its symmetry kept. On a coarser k-mesh that both codes took, VASP's gap with the supercell's PAW files differs from our DFT code's in HSE06 by +0.018 eV (+1.3%), and in DD-RSH-CAM by +0.088 eV (+6.0%). The conduction-band bottom is set by our DFT code's gap, so depths below it from VASP's cells would change by as much against VASP's own.", "DD-RSH-CAM's share of exact exchange comes from the electronic permittivity in r²SCAN, and wasn't made self-consistent. Fitted to the screening in the random-phase approximation on r²SCAN's bands, its inverse range is 1.16 Å⁻¹.", "The search can still miss a lower structure. In 91 settled defects of a random sample, twelve further random starting structures at each charge that they held lowered the least energy at some Fermi level by over 0.1 eV in 11, in r²SCAN's first supercell. The median of those falls was 0.4 eV (17% of the gap), and the largest 1.9 eV. Counting unstable charges too, 27 of 424 states fell by over 0.1 eV. This record's search had one more round than was tested there, and how often that still misses a structure wasn't measured.", "At a charge of +1 and 0, the search's last stage replaced its earlier state, for a gain of under 0.5 eV. That earlier state could still be the lower in a larger supercell or a hybrid.", "To scale any error here, 0.1 eV is 7% of this crystal's gap in HSE06. The tests and other runs of ours that the methods' notes cite mostly used earlier builds of the programs."], "on r²SCAN+rVV10": ["Aligned by the mean electrostatic potential, HSE06's valence-band top lies 0.26 eV below r²SCAN+rVV10's, and its conduction-band bottom 0.04 eV above r²SCAN+rVV10's, whose gap is 1.13 eV with the supercell's settings. Unless it is said below, a deep level stays put while those edges move, so its depth changes by that edge's shift.", "With r²SCAN+rVV10, VASP also relaxed the states that are stable or nearly so in a larger supercell, of 96 atoms whose images lie 14.8 Å apart, and corrected them likewise. That changed their energies by 0.00 eV at +1, +0.06 eV at 0, +0.04 eV at −1, −0.22 eV at −2 and +0.03 eV at −3. In that cell they and the perfect crystal were last relaxed with four k-points in place of one, which by itself changed their energies by up to 0.10 eV, except that a state with a trapped or a widely spread carrier kept one, and takes that change from a state without it. The results include those changes, while the structures and the relaxation that follows a capture are the first cell's. Any other charge takes the change of the nearest one that was repeated. Counting from the valence-band top, the first cell alone gave (+1/0) at 0.23 eV; (0/−1) at 1.00 eV; (−1/−3) at 1.07 eV.", "The level (−1/−3) takes more than one electron at once (negative U), and there the charge −2 lies 0.27 eV higher.", "At a charge of −3, it has 4 Al at 1.91 Å. At a charge of −1, it has 2 Al at 1.80 to 1.82 Å and 1 Sb at 2.08 Å, and one Sb atom has moved 0.8 Å away from it. At a charge of 0, with one unpaired electron and 59% of the atoms' spin on one Sb, it has 2 Al at 1.82 Å and 1 Sb at 2.04 Å, and one Sb atom has moved 0.8 Å away from it. At a charge of +1, it has 2 Al at 1.84 Å and 1 Sb at 2.01 Å, and one Sb atom has moved 0.9 Å away from it.", "These energies put the crystal 26 meV per atom above its competing phases of other formulas, which is within the functional's error, so it is taken as level with them, which narrows the chemical potentials' range or fixes them. From its element at 0 K, whatever else that would form, it costs 2.87 eV less.", "The following capture's numbers are only for information, and aren't settled, since a carrier has a wide orbital, which so small a cell confines. At a charge of −3 the defect can capture a hole from the valence-band top, which frees 0.80 eV. The atoms then move, by 1.3 amu^½ Å in mass-weighted distance. Any error in HSE06's gap passes into these energies. This capture is at the level (−2/−3), 0.80 eV above the valence-band top and 0.63 eV below the conduction-band bottom. That isn't among the levels above, since the state at a charge of −2 misses being stable by 0.27 eV where it comes nearest. In that state, with one unpaired electron and 43% of the atoms' spin on two Sb, it has 4 Al at 1.91 Å.", "With the Fermi level at the valence-band top, the formation energy is 5.38 eV at a charge of +3. By these runs that charge is never stable, and in a larger cell the defect may not keep it.", "N₂ is taken as no richer than at 1000 K and 1 bar, and all else is at 0 K.", "At a charge of +2, where it isn't stable, the last carriers may be the band's own, which only so small a cell holds near the defect.", "The chemical potentials rest on energies at 0 K in r²SCAN+rVV10, by our DFT code, of the elements, the host and any competing phases, each relaxed within its symmetry and searched for lower magnetic states in small cells. Those phases were picked from lists of known and predicted crystals by earlier calculations and learned potentials' estimates, so one may have been missed. Unmeasured cells that seem to be only the host with a little of the guest weren't counted."], "on HSE06": ["Our DFT code then relaxed the perfect cell and eight of the defect's structures in HSE06, on the same lattice but without dispersion forces. The perfect cell's atoms moved by up to 0.01 Å, which gained 0.00 eV, and the defect's structures were given the same moves beforehand. The valence-band top and the gap of 1.42 eV are HSE06's by our DFT code for the crystal's own cell, whose atoms were relaxed likewise, but on a k-mesh and with its symmetry kept. That hardly changed the gap.", "At each structure's end our DFT code searched for a lower electronic state, with the net spin free. The atoms were held in that search, so it can miss a state that is lower only once they have moved. For the states that count it found none more than 0.03 eV lower.", "With r²SCAN+rVV10, VASP also relaxed the states that are stable or nearly so in a larger supercell, of 96 atoms whose images lie 14.8 Å apart, and corrected them likewise. That changed their energies by 0.00 eV at +1, +0.06 eV at 0, +0.04 eV at −1, −0.22 eV at −2 and +0.03 eV at −3. In that cell they and the perfect crystal were last relaxed with four k-points in place of one, which by itself changed their energies by up to 0.10 eV, except that a state with a trapped or a widely spread carrier kept one, and takes that change from a state without it. HSE06 wasn't run in that cell, and its energies at those charges are given the same changes. Any other charge takes the change of the nearest one that was repeated.", "As the Fermi level rises through the gap, the defect's charge goes from +1 to 0, then −1, then −3. (+1/0) lies 0.21 eV above the valence-band top and 1.22 eV below the conduction-band bottom. (0/−1) lies 0.90 eV above the valence-band top and 0.53 eV below the conduction-band bottom. (−1/−3) lies 1.04 eV above the valence-band top and 0.39 eV below the conduction-band bottom. It takes more than one electron at once (negative U), and there the charge −2 lies 0.13 eV higher.", "Counting from the valence-band top, the study from r²SCAN+rVV10's energies, in the same gap, has (+1/0) at 0.29 eV; (0/−1) at 0.98 eV; (−1/−3) at 1.06 eV.", "At a charge of −3, it has 4 Al at 1.91 Å. At a charge of −1, it has 2 Al at 1.81 Å and 1 Sb at 2.08 Å, and one Sb atom has moved 0.8 Å away from it. At a charge of 0, with one unpaired electron and 53% of the atoms' spin on one Sb, it has 2 Al at 1.82 Å and 1 Sb at 2.03 Å, and one Sb atom has moved 0.8 Å away from it. At a charge of +1, it has 2 Al at 1.84 Å and 1 Sb at 2.00 Å, and one Sb atom has moved 0.9 Å away from it.", "The defect's own relaxation in HSE06 gained 0.01 eV at +3, 0.08 eV at +2, 0.01 eV at +1, 0.01 eV at 0, 0.01 eV at −1, 0.27 eV at −2 and 0.01 eV at −3.", "At a charge of −1 the defect can capture a hole from the valence-band top, which frees 0.90 eV. The atoms then move, by 5.1 amu^½ Å in mass-weighted distance, and give 0.26 eV to phonons, so the emission peaks at 0.64 eV. Of that relaxation, 0.02 eV is the correction for the cell's size, mostly for the ions' polarisation beyond it. The motion and its forces are only those within the cell. By the forces that set off that motion, the phonons' mean energy is 38 meV. That makes the band 0.23 eV wide at half its height in the cold, and 0.29 eV at 300 K. The two states' parabolas cross 0.40 eV up, which is the classical barrier to capture without light. Any error in HSE06's gap passes into these energies. The two charges' structures weren't found in matching places and orientations, and copies that are alike in the crystal can differ in energy in this supercell at its one k-point. So the final state was relaxed again from its copy nearest the initial structure, and ended 0.07 eV higher. The forces lead towards that copy, so the relaxation and distance above are to it. Stiff modes rule the phonons' mean energy, and far softer ones the atoms' motion, so that Huang–Rhys factor can't be trusted. This hybrid's light, as it's calculated here, wasn't checked against measurement.", "The search can miss holes that are trapped on separate anions, and the hybrid was given a further start for them only where its notes say so, on one choice of atoms. So a state with several holes may lie lower than any here, by some tenths of an eV or more, which would move or add levels on the valence band's side."], "on DD-RSH-CAM": ["Our DFT code then relaxed the perfect cell and eight of the defect's structures in DD-RSH-CAM, on the same lattice but without dispersion forces. The perfect cell's atoms moved by up to 0.01 Å, which gained 0.00 eV, and the defect's structures were given the same moves beforehand. The valence-band top and the gap of 1.47 eV are DD-RSH-CAM's by our DFT code for the crystal's own cell, whose atoms were relaxed likewise, but on a k-mesh and with its symmetry kept. That hardly changed the gap. DD-RSH-CAM's share of exact exchange falls from 100% at short range to 10% at long range, which is the inverse of the crystal's electronic permittivity, and is half way between at 0.4 Å.", "At each structure's end our DFT code searched for a lower electronic state, with the net spin free. The atoms were held in that search, so it can miss a state that is lower only once they have moved. For the states that count it found none more than 0.03 eV lower.", "With r²SCAN+rVV10, VASP also relaxed the states that are stable or nearly so in a larger supercell, of 96 atoms whose images lie 14.8 Å apart, and corrected them likewise. That changed their energies by 0.00 eV at +1, +0.06 eV at 0, +0.04 eV at −1, −0.22 eV at −2 and +0.03 eV at −3. In that cell they and the perfect crystal were last relaxed with four k-points in place of one, which by itself changed their energies by up to 0.10 eV, except that a state with a trapped or a widely spread carrier kept one, and takes that change from a state without it. DD-RSH-CAM wasn't run in that cell, and its energies at those charges are given the same changes. Any other charge takes the change of the nearest one that was repeated.", "As the Fermi level rises through the gap, the defect's charge goes from +1 to 0, then −1, then −3. (+1/0) lies 0.26 eV above the valence-band top and 1.21 eV below the conduction-band bottom. (0/−1) lies 0.93 eV above the valence-band top and 0.54 eV below the conduction-band bottom. (−1/−3) lies 1.05 eV above the valence-band top and 0.42 eV below the conduction-band bottom. It takes more than one electron at once, but there the charge −2 lies 0.07 eV higher, so near that a negative U isn't shown.", "Counting from the valence-band top, the study from r²SCAN+rVV10's energies, in HSE06's gap of 1.4 eV, has (+1/0) at 0.29 eV; (0/−1) at 0.98 eV; (−1/−3) at 1.06 eV. That puts (+1/0) 1.13 eV, (0/−1) 0.45 eV and (−1/−3) 0.36 eV below HSE06's conduction-band bottom.", "At a charge of −3, it has 4 Al at 1.91 Å. At a charge of −1, it has 2 Al at 1.80 Å and 1 Sb at 2.07 Å, and one Sb atom has moved 0.8 Å away from it. At a charge of 0, with one unpaired electron and 52% of the atoms' spin on one Sb, it has 2 Al at 1.82 Å and 1 Sb at 2.02 Å, and one Sb atom has moved 0.8 Å away from it. At a charge of +1, it has 2 Al at 1.84 Å and 1 Sb at 2.00 Å, and one Sb atom has moved 0.9 Å away from it.", "The defect's own relaxation in DD-RSH-CAM gained 0.02 eV at +3, 0.08 eV at +2, 0.02 eV at +1, 0.02 eV at 0, 0.01 eV at −1, 0.03 eV at −2 and 0.01 eV at −3.", "At a charge of −1 the defect can capture a hole from the valence-band top, which frees 0.93 eV. The atoms then move, by 5.0 amu^½ Å in mass-weighted distance, and give 0.25 eV to phonons, so the emission peaks at 0.68 eV. Of that relaxation, 0.02 eV is the correction for the cell's size, mostly for the ions' polarisation beyond it. The motion and its forces are only those within the cell. By the forces that set off that motion, the phonons' mean energy is 37 meV. That makes the band 0.22 eV wide at half its height in the cold, and 0.29 eV at 300 K. The two states' parabolas cross 0.48 eV up, which is the classical barrier to capture without light. Any error in DD-RSH-CAM's gap passes into these energies. The two charges' structures weren't found in matching places and orientations, and copies that are alike in the crystal can differ in energy in this supercell at its one k-point. So the final state was relaxed again from its copy nearest the initial structure, and ended 0.08 eV higher. The forces lead towards that copy, so the relaxation and distance above are to it. Stiff modes rule the phonons' mean energy, and far softer ones the atoms' motion, so that Huang–Rhys factor can't be trusted. This hybrid's light, as it's calculated here, wasn't checked against measurement.", "The search can miss holes that are trapped on separate anions, and the hybrid was given a further start for them only where its notes say so, on one choice of atoms. So a state with several holes may lie lower than any here, by some tenths of an eV or more, which would move or add levels on the valence band's side."]}, "run_times": ["HSE06 single point, with a search for lower states, in our DFT code, 2 runs (48 to 49 atoms): 285 to 390 s each on 8 vCPUs (AMD EPYC, Intel Xeon).", "HSE06 relaxation, with a search for lower states, in our DFT code, 10 runs (48 to 49 atoms): 258 to 1,150 s each on 8 vCPUs (AMD EPYC, Intel Xeon).", "HSE06 band edges of the host in our DFT code, 2 runs (8 atoms): 9 s each on 16 vCPUs (AMD EPYC).", "HSE06 relaxation of the host's own cell in our DFT code (8 atoms): 12 s on 8 vCPUs (Intel Xeon).", "DD-RSH-CAM single point, with a search for lower states, in our DFT code, 2 runs (48 to 49 atoms): 541 to 646 s each on 8 vCPUs (Intel Xeon).", "DD-RSH-CAM relaxation, with a search for lower states, in our DFT code, 10 runs (48 to 49 atoms): 289 to 2,562 s each on 8 vCPUs (AMD EPYC, Intel Xeon).", "DD-RSH-CAM band edges of the host in our DFT code, 2 runs (8 atoms): 29 s each on 16 vCPUs (Intel Xeon).", "DD-RSH-CAM relaxation of the host's own cell in our DFT code (8 atoms): 22 s on 8 vCPUs (Intel Xeon).", "HSE06 single point of a reference in our DFT code (2 atoms): 8 s on 8 vCPUs (AMD EPYC).", "r²SCAN+rVV10 single point, with a search for lower states, in our DFT code, 5 runs (48 to 49 atoms): 46 to 121 s each on 8 vCPUs (AMD EPYC, Intel Xeon).", "r²SCAN+rVV10 single point of a reference in our DFT code (2 atoms): 3 s on 8 vCPUs (AMD EPYC).", "G₀W₀ of the host in our DFT code (8 atoms): 42 s on 16 vCPUs (AMD EPYC).", "G₀W₀ of a doped supercell in our DFT code, 2 runs (49 atoms): 59 s each on 16 vCPUs (AMD EPYC)."]}